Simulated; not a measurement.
{"material": "amorphous SiO₂/largely crystalline HfO₂ with an oxide layer of 50% Ta and 50% W, at 3.6×10¹⁴ cations/cm²", "family": "thinner and thicker dipole layers between amorphous silica and largely crystalline hafnia", "design": {"dopant": "W", "codopant": "Ta", "share": 50, "cations": 4}, "added_cations_1e14_per_cm2": {"Ta": 1.81, "W": 1.81}, "method": "Learned potentials made this structure. NEP89 quenched the two films, and PET-MAD relaxed them, and then, with every mass set to 25 u, melted the middle of the stack at 5000 K, held it at 3200 K for 4.5 ps, cooled it to 1400 K in 9 ps and then to 100 K, and relaxed it. r²SCAN at 500 eV (PAW, Γ point, dipole correction) then relaxed it for up to 12 steps, towards 0.12 eV/Å. Atoms tagged 0 stayed where the potentials put them, and those tagged 2 moved as one body. The undoped stacks' and crystalline oxides' values were calculated beforehand in the DFT code, with the same PAW files. A threshold shift is the vacuum step of a blank, which is the same stack with a layer of HfO₂, less this stack's. The blank's layer has as many cations as this one. What HSE06 adds to the blank is taken from a blank with eight. No cell was tested for whether bonds still join the silica to the hafnia.", "check_against_measurements": "At this dose the method failed its check. With La, Al and Y, mean shifts from the blank were 0.165 V off, where predicting no shift gives 0.166, though the three came out in the measured order. From the stack with no layer, which wasn't the check's zero, they were 0.05 V off. The measured values were interpolated or scaled from other doses, and the other elements and quantities are unchecked at this one. Measured with Ta alone, in other stacks: about +0.1 V from a cap of unknown dose (Sato et al., VLSI Symposium 2008). No measured shift was compared for W.", "limits": "There is no silicon channel, gate metal or fixed charge, and the layer was put at the interface by hand. The potentials have no explicit long-range electrostatics. PET-MAD's energies favour large dipoles more than r²SCAN's do, so it probably exaggerates differences between layers. The slab's free faces can set its gap. The melt's height is fixed by an assumed volume for each oxide, which the added thickness mostly repeats.", "note": "This is one small glass. Its step scatters from glass to glass by 0.6 to 1.2 V, depending on the layer, so only the mean of many is a prediction. A state's shares are as the DFT code divides it among the atoms, and another division would give other shares.", "zero_of_the_shifts": "The blank only adds HfO₂ to HfO₂, which should shift nothing, yet its vacuum step lies 0.21 ± 0.05 V from that of the stack with no layer, for an unknown cause. So the zero of these shifts is unsure by about that much, and those from the blank were mostly more negative than the measured ones. This layer's mean shift is negative from the blank and positive from the stack with no layer, so the calculation doesn't show which way it moves a threshold.", "threshold_shift_of_all_cells_V": {"mean": -0.165, "standard_error": 0.078, "cells": 126, "mean_from_the_stack_with_no_layer": 0.047}, "r2SCAN": {"vacuum_step_hafnia_less_silica_eV": -0.974, "slab_gap_eV": 2.859, "highest_filled_state_shares": {"O": 0.95, "Si": 0.0, "Hf": 0.05, "W": 0.0, "Ta": 0.0}, "lowest_empty_state_shares": {"O": 0.38, "Si": 0.03, "Hf": 0.0, "W": 0.59, "Ta": 0.0}, "threshold_shift_V": -0.013, "largest_force_left_eV_per_angstrom": 0.103, "dopants": {"Ta": {"effective_coordination_number": 4.6, "oxygen_bond_angstrom": 1.911, "share_of_its_oxygens_on_Si": 0.4, "share_of_its_oxygens_on_Hf": 0.6}, "W": {"effective_coordination_number": 4.74, "oxygen_bond_angstrom": 1.84, "share_of_its_oxygens_on_Si": 0.4, "share_of_its_oxygens_on_Hf": 0.4}}, "Si_O_Si_bridges": 42, "oxygens_on_one_Si": 12, "O_O_bonds": 0}, "structure_from_the_learned_potentials": {"cell_angstrom": [10.5, 10.5, 29.0], "elements": "O O Si O O O O O O Si Si O Si Si Si O O O Si O O O Si O O O Si Si O O Si O O O Si O Si O O Si O O O O O Si O Si O Si Si O O Si Si Si O O O O O Si O O O O Si Si O O O O Hf Hf O Hf O O Hf O Hf O O Hf Hf O Hf O Hf O O O O O O Hf O O O O O Hf O Hf O O Hf Hf O O Hf O O O O O O O O O Hf O O O O Hf O O Hf Hf Hf O O Hf O Hf Hf O O O O O Hf O W O O O O O W Ta Ta O O O O O O", "tags": "100001000111110101000100000111101001000111011101100111001001000100101010111212121111222121222211111122111121212122212122121122121111222222221122111111111111111", "positions_angstrom": [[5.293, 4.514, 10.448], [2.27, 1.735, 8.678], [4.449, 5.534, 6.48], [8.019, 7.15, 5.488], [8.524, 3.012, 6.712], [10.217, 5.534, 10.767], [5.318, 6.712, 5.739], [0.569, 9.319, 8.928], [6.514, 10.289, 7.978], [3.065, 0.823, 9.826], [1.913, 8.105, 11.935], [5.679, 8.533, 9.901], [1.596, 2.825, 11.536], [9.648, 8.914, 12.47], [6.81, 8.898, 8.795], [8.541, 9.941, 11.943], [5.598, 1.404, 6.115], [8.322, 9.022, 9.408], [6.651, 0.181, 6.38], [6.735, 7.722, 7.686], [9.37, 0.597, 8.131], [4.204, 1.018, 13.272], [8.494, 4.187, 7.825], [1.124, 5.967, 8.603], [9.398, 8.479, 7.179], [2.342, 7.92, 7.457], [1.857, 1.486, 7.09], [9.234, 2.993, 10.34], [4.548, 0.872, 10.547], [5.935, 6.249, 19.774], [8.128, 0.997, 11.878], [7.057, 4.287, 8.525], [5.035, 4.446, 13.013], [2.818, 5.676, 6.386], [5.484, 4.293, 8.87], [2.201, 1.386, 11.082], [4.62, 2.615, 6.613], [8.17, 0.663, 5.943], [8.886, 5.684, 7.409], [4.808, 8.369, 11.274], [9.339, 4.913, 13.517], [4.731, 6.813, 11.69], [1.88, 10.378, 6.858], [3.25, 8.867, 11.423], [0.038, 2.769, 11.228], [1.238, 5.574, 10.203], [4.791, 5.529, 8.076], [5.376, 4.023, 14.566], [5.498, 9.456, 12.263], [1.972, 9.331, 8.092], [1.638, 6.504, 7.137], [8.45, 1.576, 10.396], [9.827, 9.076, 14.088], [5.493, 5.386, 11.806], [9.27, 1.555, 6.808], [6.573, 7.714, 6.066], [1.908, 6.795, 10.994], [0.367, 1.914, 6.531], [4.869, 4.063, 5.88], [0.904, 0.082, 17.599], [4.868, 2.918, 8.214], [9.285, 6.987, 6.526], [3.149, 9.836, 9.084], [6.565, 1.276, 12.175], [9.59, 3.572, 8.853], [6.321, 9.27, 5.593], [5.16, 0.532, 12.032], [9.541, 9.507, 8.435], [0.581, 9.044, 11.72], [3.066, 2.214, 6.293], [2.026, 4.199, 10.695], [0.346, 6.641, 6.135], [1.233, 4.493, 19.362], [8.306, 10.071, 19.287], [10.116, 0.596, 19.891], [3.087, 0.767, 21.975], [7.843, 0.085, 15.173], [8.337, 9.859, 21.496], [6.272, 6.44, 16.915], [6.586, 7.454, 23.51], [4.809, 4.453, 19.349], [5.756, 5.343, 15.382], [10.18, 7.974, 16.285], [5.115, 8.103, 19.725], [10.086, 6.014, 21.986], [3.083, 4.64, 23.46], [8.34, 3.35, 23.083], [6.643, 3.026, 14.719], [4.838, 8.602, 23.08], [5.003, 7.831, 17.735], [1.338, 7.131, 21.694], [4.835, 1.885, 21.69], [4.837, 7.133, 21.692], [3.085, 9.891, 23.443], [3.07, 5.856, 19.832], [1.251, 9.683, 19.347], [1.851, 0.168, 14.606], [10.229, 5.855, 19.876], [8.442, 1.429, 18.056], [2.866, 8.43, 19.205], [10.085, 7.453, 23.509], [3.087, 6.014, 21.986], [6.823, 8.83, 19.707], [10.384, 1.8, 17.656], [10.074, 8.556, 19.236], [4.809, 2.554, 18.162], [6.586, 6.017, 21.983], [1.286, 8.797, 15.095], [10.091, 2.2, 23.503], [1.908, 7.792, 13.517], [8.337, 8.604, 23.081], [9.892, 2.358, 15.87], [8.342, 4.609, 21.503], [1.341, 1.884, 21.684], [1.332, 9.856, 21.496], [2.9, 0.676, 19.52], [6.589, 9.896, 23.452], [10.033, 3.273, 19.149], [4.842, 9.857, 21.497], [10.092, 4.643, 23.461], [3.034, 6.875, 17.84], [3.087, 2.197, 23.51], [6.938, 0.991, 19.951], [8.102, 6.187, 17.632], [4.832, 4.607, 21.504], [4.836, 3.35, 23.085], [3.138, 1.35, 16.481], [6.587, 4.643, 23.454], [8.276, 1.968, 14.845], [8.098, 2.7, 19.64], [9.848, 6.882, 18.149], [1.185, 5.884, 17.809], [8.335, 7.133, 21.692], [10.089, 0.765, 21.977], [6.587, 2.203, 23.506], [1.337, 8.6, 23.081], [6.587, 0.768, 21.978], [3.089, 7.451, 23.512], [10.086, 9.894, 23.451], [8.338, 1.884, 21.69], [8.241, 4.019, 11.104], [2.516, 7.961, 16.314], [1.34, 3.349, 23.082], [1.337, 4.605, 21.501], [3.162, 1.955, 18.204], [8.923, 1.767, 13.042], [1.616, 2.994, 17.757], [9.099, 7.413, 12.245], [8.206, 9.213, 17.474], [6.718, 3.873, 19.185], [8.824, 5.573, 12.039], [8.456, 8.878, 15.691], [2.934, 1.726, 14.417], [1.943, 2.786, 13.151], [4.024, 3.218, 14.997], [3.016, 3.343, 19.645], [4.434, 5.379, 17.608], [7.001, 5.902, 12.116], [7.099, 7.684, 15.459]]}, "structure_after_r2SCAN": {"cell_angstrom": [10.5, 10.5, 29.0], "elements": "O O Si O O O O O O Si Si O Si Si Si O O O Si O O O Si O O O Si Si O O Si O O O Si O Si O O Si O O O O O Si O Si O Si Si O O Si Si Si O O O O O Si O O O O Si Si O O O O Hf Hf O Hf O O Hf O Hf O O Hf Hf O Hf O Hf O O O O O O Hf O O O O O Hf O Hf O O Hf Hf O O Hf O O O O O O O O O Hf O O O O Hf O O Hf Hf Hf O O Hf O Hf Hf O O O O O Hf O W O O O O O W Ta Ta O O O O O O", "tags": "100001000111110101000100000111101001000111011101100111001001000100101010111212121111222121222211111122111121212122212122121122121111222222221122111111111111111", "positions_angstrom": [[5.261, 4.574, 10.436], [2.27, 1.735, 8.678], [4.449, 5.534, 6.48], [8.019, 7.15, 5.488], [8.524, 3.012, 6.712], [10.291, 5.587, 10.852], [5.318, 6.712, 5.739], [0.569, 9.319, 8.928], [6.514, 10.289, 7.978], [3.076, 0.834, 9.828], [1.905, 8.197, 11.889], [5.684, 8.606, 9.916], [1.67, 2.915, 11.491], [9.664, 8.973, 12.478], [6.81, 8.898, 8.795], [8.496, 9.93, 11.926], [5.598, 1.404, 6.115], [8.325, 9.01, 9.403], [6.651, 0.181, 6.38], [6.735, 7.722, 7.686], [9.37, 0.597, 8.131], [4.312, 1.305, 13.246], [8.494, 4.187, 7.825], [1.124, 5.967, 8.603], [9.398, 8.479, 7.179], [2.342, 7.92, 7.457], [1.857, 1.486, 7.09], [9.278, 3.003, 10.344], [4.568, 0.929, 10.52], [6.068, 6.908, 19.718], [8.178, 1.013, 11.858], [7.057, 4.287, 8.525], [5.482, 4.716, 13.0], [2.818, 5.676, 6.386], [5.484, 4.293, 8.87], [2.236, 1.443, 11.088], [4.62, 2.615, 6.613], [8.17, 0.663, 5.943], [8.886, 5.684, 7.409], [4.8, 8.492, 11.285], [8.998, 4.802, 13.519], [4.74, 6.933, 11.706], [1.88, 10.378, 6.858], [3.238, 8.978, 11.396], [0.112, 2.863, 11.195], [1.292, 5.63, 10.202], [4.791, 5.529, 8.076], [5.596, 4.379, 14.6], [5.454, 9.587, 12.289], [1.972, 9.331, 8.092], [1.638, 6.504, 7.137], [8.537, 1.572, 10.373], [9.915, 9.376, 14.031], [5.605, 5.569, 11.676], [9.27, 1.555, 6.808], [6.573, 7.714, 6.066], [1.956, 6.874, 10.959], [0.367, 1.914, 6.531], [4.869, 4.063, 5.88], [1.023, 0.761, 17.596], [4.868, 2.918, 8.214], [9.285, 6.987, 6.526], [3.149, 9.836, 9.084], [6.626, 1.364, 12.101], [9.59, 3.572, 8.853], [6.321, 9.27, 5.593], [5.191, 0.673, 12.022], [9.541, 9.507, 8.435], [0.54, 9.075, 11.621], [3.066, 2.214, 6.293], [2.105, 4.262, 10.614], [0.346, 6.641, 6.135], [1.353, 5.165, 19.306], [8.445, 10.729, 19.239], [10.233, 1.29, 19.851], [3.216, 1.455, 21.92], [8.177, 0.666, 15.249], [8.465, 10.547, 21.441], [6.412, 7.006, 16.831], [6.714, 8.142, 23.454], [4.937, 5.11, 19.309], [5.982, 5.724, 15.387], [10.376, 8.582, 16.301], [5.247, 8.763, 19.656], [10.215, 6.703, 21.931], [3.211, 5.329, 23.405], [8.469, 4.038, 23.027], [6.778, 3.31, 14.84], [4.967, 9.29, 23.025], [5.163, 8.431, 17.678], [1.467, 7.819, 21.639], [4.964, 2.573, 21.634], [4.966, 7.821, 21.636], [3.213, 10.579, 23.388], [3.203, 6.523, 19.778], [1.382, 10.352, 19.318], [1.993, 0.541, 14.571], [10.336, 6.507, 19.834], [8.592, 2.062, 17.992], [2.992, 9.105, 19.1], [10.214, 8.141, 23.454], [3.216, 6.702, 21.931], [6.936, 9.52, 19.69], [10.522, 2.47, 17.583], [10.228, 9.214, 19.254], [4.925, 3.189, 18.087], [6.715, 6.705, 21.928], [1.412, 9.174, 14.988], [10.219, 2.888, 23.448], [1.906, 7.982, 13.479], [8.466, 9.293, 23.026], [10.132, 2.958, 15.744], [8.47, 5.297, 21.448], [1.47, 2.573, 21.629], [1.461, 10.544, 21.441], [3.036, 1.344, 19.5], [6.718, 10.585, 23.397], [10.161, 3.955, 19.055], [4.971, 10.546, 21.442], [10.22, 5.331, 23.405], [3.18, 7.515, 17.782], [3.216, 2.885, 23.454], [7.08, 1.669, 19.893], [8.246, 6.788, 17.533], [4.961, 5.295, 21.448], [4.965, 4.038, 23.029], [3.231, 1.895, 16.457], [6.716, 5.332, 23.399], [8.552, 2.532, 14.686], [8.234, 3.359, 19.577], [9.946, 7.559, 18.146], [1.295, 6.579, 17.792], [8.464, 7.822, 21.637], [10.217, 1.454, 21.921], [6.715, 2.891, 23.45], [1.466, 9.288, 23.025], [6.715, 1.456, 21.922], [3.218, 8.139, 23.457], [10.215, 10.583, 23.396], [8.467, 2.572, 21.634], [8.288, 4.053, 11.079], [2.74, 8.466, 16.154], [1.468, 4.037, 23.027], [1.466, 5.293, 21.446], [3.281, 2.604, 18.157], [9.024, 1.832, 12.939], [1.766, 3.665, 17.683], [9.221, 7.403, 12.472], [8.383, 9.676, 17.507], [6.835, 4.515, 19.13], [8.822, 5.621, 12.009], [8.605, 9.42, 15.695], [3.082, 2.099, 14.399], [2.041, 3.042, 13.082], [4.162, 3.645, 14.874], [3.144, 4.0, 19.584], [4.552, 6.002, 17.552], [7.12, 6.188, 11.567], [7.174, 8.304, 15.406]]}, "run_times": ["melt and quench of 2 cells with the learned potential PET-MAD, 64 runs (159 atoms): 2,509 to 5,052 s each on 4 vCPUs (AMD EPYC, Intel Xeon).", "r²SCAN relaxation, 128 runs (159 atoms): 104 to 680 s each on 16 vCPUs (AMD EPYC, Intel Xeon).", "HSE06 single point, 4 runs (159 atoms): 399 to 726 s each on 16 vCPUs (AMD EPYC)."]}